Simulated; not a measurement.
{"formula": "ZnV2O6", "space_group": "C2/m", "property": "surface energy and band edges", "of": {"face": "(2 0 -1)", "termination": "O, with V at 1.66 Å beneath it as cut"}, "method": {"name": "r²SCAN on a slab, with HSE06 for the band edges that are marked so", "program": "dft", "known_error": "In our tests on ten faces, ionisation energies were on average 0.4 eV off in HSE06 and 0.8 in r²SCAN, and up to 1.1 and 1.7 too low (MgO), and seven faces' affinities 0.3 and 0.4 eV off on average, and up to 0.9 and 1.2; the surface energy is untested."}, "notes": ["The cut isn't flat, but goes round some atoms.", "The cut breaks 8.7 Zn–O (1.96 Å) bonds per nm², for the two new faces together.", "The slab is bare and stoichiometric. A learned potential (PET-OMat) chose its cut and starting positions, from which r²SCAN relaxed it, with its middle held. A reconstruction may have been missed.", "The remaining notes are on the crystal's structure and ground state.", "A measured crystal that otherwise matches it is reported with a distortion to a lower symmetry, which the calculated one lacks.", "In our tests on thirteen oxides of pentavalent V, the gap in r²SCAN was from 13% narrower than the measured one to 30% wider, and more often wider."], "values": {"surface_energy_J_per_m2": 0.75, "ionisation_energy_eV": 8.95, "electron_affinity_eV": 6.32, "ionisation_energy_hse06_eV": 9.71, "electron_affinity_hse06_eV": 5.89, "gap_at_face_eV": 2.62, "tensile_surface_stress_averaged_over_directions_N_per_m": -0.1, "outer_atoms_move_out_from_slab_middle_A": {"O": -0.02}}, "structure": {"cell": {"a": 9.265, "b": 3.477, "c": 6.633, "beta": 110.34}, "sites": [["Zn", "2a", 0, 0, 0], ["V", "4i", 0.1958, 0, 0.6607], ["O", "4i", 0.0379, 0, 0.7276], ["O", "4i", 0.3059, 0, 0.4325], ["O", "4i", 0.3458, 0, 0.8888]], "relaxed_in": "r²SCAN", "starting_structure": "a measured one from the Crystallography Open Database", "slab": {"atoms": 90, "thickness_A": 21.7, "surface_cell": {"a": 3.48, "b": 13.28, "gamma": 90.0}}}, "ground_state": {"method": "r²SCAN", "program": "dft", "energy_above_hull_meV_per_atom": 4, "magnetic_order": "none"}, "notes_on_the_results": {"notes": ["Relaxing doubles the face's cell.", "The remaining notes are on the crystal's structure and ground state.", "The crystal's relaxation began in space group C2 with 9 atoms in the primitive cell, and ended within 0.03 Å of the higher symmetry of space group C2/m."]}, "run_times": {"this_property": ["The learned potential PET-OMat, first guess at the structure, which DFT may not use (9 atoms): 10 s on 4 vCPUs (AMD EPYC).", "The learned potential PET-OMat, screening and relaxations of candidate slabs, 3 runs (at most 128 atoms): from 1.7 min (1 face) to 9.8 min (13 faces) on 16 vCPUs (AMD EPYC), summing to 14 min.", "r²SCAN relaxation in a fixed cell, 6 runs (cell with vacuum): from 18 s (36 atoms, 10 k-points, 8 steps) to 53 s (90 atoms, 10 k-points, 6 steps) on 16 vCPUs (AMD EPYC), summing to 3.3 min.", "r²SCAN single point, 7 runs (cell with vacuum): from 11 s (54 atoms, 4 k-points) to 37 s (90 atoms, 12 k-points) on 16 vCPUs (AMD EPYC), summing to 2.5 min.", "r²SCAN single point, 5 runs: from 11 s (18 atoms, 72 k-points) to 26 s (54 atoms, 4 k-points, cell with vacuum) on 4 vCPUs (AMD EPYC), summing to 89 s.", "r²SCAN single point with band energies, 3 runs (cell with vacuum): from 29 s (54 atoms, 18 k-points, bands at 25 k-points) to 70 s (90 atoms, 12 k-points, bands at 23 k-points) on 16 vCPUs (AMD EPYC), summing to 2.6 min.", "r²SCAN single point with band energies, 2 runs (9 atoms, bands at 1 k-point): 7 s (108 k-points) and 7 s (72 k-points) on 4 vCPUs (AMD EPYC).", "HSE06 single point with band energies (9 atoms, 108 k-points, bands at 5 k-points): 16 s on 16 vCPUs (Intel Xeon).", "HSE06 single point, 3 runs (cell with vacuum): from 5.9 min (36 atoms, 8 k-points) to 14 min (54 atoms, 4 k-points) on 16 vCPUs (AMD EPYC), summing to 29 min.", "Together these used 14 vCPU-hours.", "These runs were for 3 cuts of its faces together."]}}